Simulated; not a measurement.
{"formula": "CaTi2Bi2O", "space_group": "P4/mmm", "property": "relaxed structure and formation energy", "method": {"name": "r²SCAN", "program": "our DFT code", "known_error": "On compounds other than oxides and halides in our tests, it missed measured formation enthalpies by 0.06 eV per atom and volumes by 1.6% on average. Its competing phases and elements may have used any of our builds. Put on one zero, their energies agreed within 0.13 meV per atom in nine of ten, but about one magnetic run in fifty ended in another state."}, "notes": ["A learned potential took the relaxation's first steps, and DFT finished it. No distortion of lower symmetry was looked for, except any that an order of spins or orbitals brings, so the crystal may be unstable against one.", "The values with spin–orbit coupling rest on a further run, with no atom moved and the spins started along c. All the others leave it out. In our tests on six compounds, our DFT code and VASP differed by 0.01 eV per atom on average in the coupling's effect on the formation energy.", "The hull is built from a list of measured and predicted phases of these elements, in the same method. Most of those were relaxed by a learned potential and then loosely by DFT, which in a few left the potential's cell as it was.", "In our tests the cohesive energies of 22 transition metals missed by 0.4 eV per atom on average, and a compound carries its elements' errors in proportion.", "Without spin–orbit coupling, which lowers free atoms of Tl, Pb, Bi and Po, the cohesive energy is too high.", "The states at the Fermi level are averaged over about 0.1 eV.", "Our list of phases has no other structure of this formula, so none was compared.", "r²SCAN can give a metal moments that are too large, or that the real one lacks, and can choose the wrong order."], "caution": "Some of these results are doubtful; see the notes after them.", "values": {"formation_energy_eV_per_atom": -1.297, "energy_above_hull_meV_per_atom": 54, "cohesive_energy_eV_per_atom": 4.44, "band_gap_eV": 0.0, "states_at_fermi_level_per_eV_per_atom": 0.24, "unenhanced_sommerfeld_coefficient_mJ_per_K2_per_mol_of_atoms": 0.58, "density_g_per_cm3": 7.07, "volume_Å3_per_atom": 22.31, "magnetic_order": "antiferromagnetic", "kind_of_order_is_decided_in_this_method": true, "net_moment_μB_per_formula_unit": 0.0, "formation_energy_with_spin_orbit_eV_per_atom": -1.28, "band_gap_with_spin_orbit_eV": 0.0, "states_at_fermi_level_with_spin_orbit_per_eV_per_atom": 0.23, "dimensions_of_bonding": 3, "is_polar": false, "nearest_neighbours_Å": {"Ti–O": 2.03, "Ti–Bi": 2.97, "Ca–Bi": 3.44}, "neighbours": {"Ca": "8 Bi at 3.44 Å [cube]", "Ti": "2 O at 2.03 Å (180° apart), 4 Ti at 2.87 Å and 4 Bi at 2.97 Å", "Bi": "4 Ti at 2.97 Å and 4 Ca at 3.44 Å", "O": "4 Ti at 2.03 Å [OTi₄ square]"}, "shortest_distances_of_other_pairs_Å": {"Bi–Bi": 3.79}, "lowest_mixture_of_other_formulas": [{"formula": "CaTi3Bi4", "space_group": "Fmmm", "share_of_atoms": 0.444, "formation_energy_eV_per_atom": -0.466, "structure_is_from": "OQMD"}, {"formula": "TiO", "space_group": "P-62m", "share_of_atoms": 0.333, "formation_energy_eV_per_atom": -2.804, "structure_is_from": "the Materials Project"}, {"formula": "CaBi", "space_group": "P6_3/mmc", "share_of_atoms": 0.222, "formation_energy_eV_per_atom": -0.939, "structure_is_by_analogy": true}], "energy_above_that_mixture_meV_per_atom": 54}, "structure": {"cell": {"a": 4.056, "c": 8.138}, "sites": [["Ca", "1a", 0, 0, 0], ["Ti", "2e", 0, 0.5, 0.5], ["Bi", "2h", 0.5, 0.5, 0.233], ["O", "1b", 0, 0, 0.5]], "relaxed_in": "r²SCAN", "before_relaxation": {"source": "a calculated one, made by putting other elements into a structure from the Materials Project or the Crystallography Open Database and relaxing it with the learned potential PET-OMat", "space_group": "P4/mmm", "cell": {"a": 4.056, "c": 8.134}, "sites": [["Ca", "1a", 0, 0, 0], ["Ti", "2e", 0, 0.5, 0.5], ["Bi", "2h", 0.5, 0.5, 0.2287], ["O", "1b", 0, 0, 0.5]]}}, "notes_on_the_results": {"notes": ["In a separate calculation of its elastic constants at 0 K, a strain lowered the structure's energy, so it came out mechanically unstable. These values are for it undistorted.", "The formation energy is relative to fcc Ca, ω-Ti (lower in r²SCAN than its usual form), rhombohedral Bi and O₂ molecules.", "In its magnetic order, a distortion strains the crystal by up to 1.1% and shifts atoms by up to 0.05 Å, which is averaged out in the structure that is given. Before that averaging, half of Ti has 2 O at 2.00 and 2.01 Å and half has 2 O at 2.05 Å.", "It has no gap, as the valence and conduction bands overlap, by at least 0.62 eV.", "With spin–orbit coupling it has no gap, as the valence and conduction bands overlap by at least 0.51 eV. Without it there is none, as they overlap by at least 0.62 eV. The two overlaps come from different k-points, so a change in them needn't all be the coupling's."]}, "run_times": {"relaxation_and_ground_state": ["The learned potential PET-MAD, first guess at the structure, which DFT may not use (6 atoms): 14 s on 4 vCPUs (AMD EPYC).", "Our DFT code, r²SCAN single point, 10 runs: from 5 s (6 atoms, 384 k-points, light settings) to 25 s (6 atoms, 800 k-points, spin-polarised) on 4 vCPUs (Intel Xeon), summing to 2.1 min.", "Our DFT code, r²SCAN single point, 7 runs (spin-polarised): from 9 s (12 atoms, 200 k-points, light settings) to 29 s (12 atoms, 400 k-points) on 16 vCPUs (Intel Xeon), summing to 2.4 min.", "Our DFT code, r²SCAN relaxation, 2 runs (spin-polarised): 18 s (6 atoms, 294 k-points, 5 steps) and 23 s (12 atoms, 160 k-points, 6 steps) on 16 vCPUs (Intel Xeon).", "Our DFT code, r²SCAN single point with band energies, 3 runs (12 atoms, 400 k-points, spin-polarised): from 21 s (bands at 10 k-points) to 76 s (bands at 174 k-points) on 16 vCPUs (Intel Xeon), summing to 2.1 min.", "Our DFT code, r²SCAN single point with density of states (12 atoms, 72 k-points, 576-point k-mesh for the density of states, spin-polarised): 65 s on 16 vCPUs (Intel Xeon).", "Our DFT code, r²SCAN+SOC single point with density of states (12 atoms, 72 k-points, 576-point k-mesh for the density of states): 59 s on 16 vCPUs (Intel Xeon).", "Our DFT code, r²SCAN+SOC single point with band energies (12 atoms, 72 k-points, bands at 15 k-points): 28 s on 16 vCPUs (Intel Xeon).", "Together these used 2.2 vCPU-hours."]}}